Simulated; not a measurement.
{"formula": "USbSe", "space_group": "P4/nmm", "property": "Bader charges", "method": {"name": "r²SCAN+rVV10, with Bader's analysis of the density", "program": "our DFT code", "known_error": "In our tests on over 100 crystals, our DFT code's and VASP's mean charges of an element differed by 0.01 e in the median, and by about 0.3 e at most, in perchlorates, where our DFT code's match a calculation with all the electrons."}, "notes": ["A Bader charge is not an oxidation state: in a salt it's usually smaller, and in an alloy it also counts how the atoms share the space.", "Our own script averages the atoms' charges, and gives any maximum of the density on a bond between two like atoms of a non-metal or metalloid to those atoms.", "Electrons between the atoms, as in an electride, count as an atom's unless the density has a maximum there.", "The values leave out spin–orbit coupling.", "The remaining notes are on the crystal's structure and ground state.", "A partly filled 5f shell has several states in r²SCAN, and a calculation can end in one that is up to 0.1 eV per atom above the lowest, with another gap and another ranking of the magnetic orders. In our tests, r²SCAN's volumes for metals with moments on uranium ran from 4% too small to 7% too large.", "DFT can miss strong correlation in the 5f bands of uranium, so the real states at the Fermi level may be quite different.", "r²SCAN+rVV10 can give a metal moments that are too large, or that the real one lacks, and can choose the wrong order."], "caution": "The crystal's structure or ground state is in some doubt; see the notes after the results.", "structure": {"origin_choice": 2, "cell": {"a": 4.19, "c": 8.856}, "sites": [["U", "2c", 0.25, 0.25, 0.2904], ["Sb", "2a", 0.75, 0.25, 0], ["Se", "2c", 0.25, 0.25, 0.6292]], "relaxed_in": "r²SCAN+rVV10", "starting_structure": "a calculated one from the Materials Project"}, "values": {"mean_charges_e": {"U": 1.71, "Sb": -0.5, "Se": -1.21}, "mean_basin_volumes_Å3": {"U": 21.9, "Sb": 27.2, "Se": 28.7}}, "ground_state": {"method": "r²SCAN+rVV10", "program": "our DFT code", "energy_above_hull_meV_per_atom": 0, "magnetic_order": "ferromagnetic", "kind_of_order_is_decided_in_this_method": false}, "notes_on_the_results": {"notes": ["The remaining notes are on the crystal's structure and ground state.", "The ground state's moments on uranium are the spins alone, without the orbital moments that spin–orbit coupling brings. The real moments on uranium, and their order, may be quite different, and in many such metals they vanish.", "The magnetic order is undecided, since the lowest states are too close to rank with confidence."]}, "run_times": {"this_property": ["Our DFT code, r²SCAN+rVV10 single point with Bader charges (6 atoms, 576 k-points, spin-polarised): 2.0 min on 4 vCPUs (AMD EPYC)."]}}